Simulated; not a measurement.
{"material": "amorphous SiO₂/largely crystalline HfO₂ with an oxide layer of 75% Y and 25% La", "family": "dipole layers between amorphous silica and largely crystalline hafnia", "design": {"dopant": "Y", "codopant": "La", "share": 25}, "added_cations_1e14_per_cm2": {"La": 1.81, "Y": 5.44}, "method": "Learned potentials made this structure. NEP89 quenched the two films, and PET-MAD relaxed them, and then, with every mass set to 25 u, melted the middle of the stack at 5000 K, held it at 3200 K for 4.5 ps, cooled it to 1400 K in 9 ps and then to 100 K, and relaxed it. r²SCAN at 500 eV (PAW, Γ point, dipole correction) then relaxed it for up to 12 steps, towards 0.12 eV/Å. Atoms tagged 0 stayed where the potentials put them, and those tagged 2 moved as one body. The undoped stacks' and crystalline oxides' values were calculated beforehand in the DFT code, with the same PAW files. A threshold shift is the vacuum step of a blank, which is the same stack with a layer of HfO₂, less this stack's.", "check_against_measurements": "This method missed its check: for six elements, differences between mean shifts were 0.32 V off, where 0.25 was allowed and predicting no change gives 0.44. That supports a large change's direction, and not its size. The other quantities are unchecked. Measured with Y alone, in other stacks: −0.14 V for 0.1 nm of its oxide, and −0.22 V for 0.7 nm (Zheng et al., IEEE Transactions on Electron Devices, 2022).", "limits": "There is no silicon channel, gate metal or fixed charge, and the layer was put at the interface by hand. The potentials have no explicit long-range electrostatics. PET-MAD's energies favour large dipoles more than r²SCAN's do, so it probably exaggerates differences between layers. The slab's free faces can set its gap. The melt's height is fixed by an assumed volume for each oxide, which the added thickness mostly repeats.", "note": "This is one small glass. Its step scatters from glass to glass by 0.6 to 1.2 V, depending on the layer, so only the mean of many is a prediction. A state's shares are as the DFT code divides it among the atoms, and another division would give other shares.", "zero_of_the_shifts": "The blank only adds HfO₂ to HfO₂, which should shift nothing, yet its vacuum step lies 0.26 ± 0.05 V from that of the stack with no layer, for an unknown cause. So the zero of these shifts is unsure by about that much, and those from the blank were mostly more negative than the measured ones.", "threshold_shift_of_all_cells_V": {"mean": -0.357, "standard_error": 0.072, "cells": 128, "mean_from_the_stack_with_no_layer": -0.092}, "r2SCAN": {"vacuum_step_hafnia_less_silica_eV": -0.74, "slab_gap_eV": 4.401, "highest_filled_state_shares": {"O": 0.95, "Si": 0.0, "Hf": 0.04, "Y": 0.0, "La": 0.0}, "lowest_empty_state_shares": {"O": 0.54, "Si": 0.04, "Hf": 0.14, "Y": 0.18, "La": 0.09}, "threshold_shift_V": -1.115, "largest_force_left_eV_per_angstrom": 0.109, "dopants": {"La": {"effective_coordination_number": 5.74, "oxygen_bond_angstrom": 2.431, "share_of_its_oxygens_on_Si": 0.3, "share_of_its_oxygens_on_Hf": 0.5}, "Y": {"effective_coordination_number": 5.12, "oxygen_bond_angstrom": 2.228, "share_of_its_oxygens_on_Si": 0.32, "share_of_its_oxygens_on_Hf": 0.68}}, "Si_O_Si_bridges": 43, "oxygens_on_one_Si": 10, "O_O_bonds": 0}, "structure_from_the_learned_potentials": {"cell_angstrom": [10.5, 10.5, 29.0], "elements": "O O O O O O O O O O Si O O Si O Si O Si Si Si O O Si O Si Si O O O O O O O O O Si Si Si Si O O O O Si Si Si Si O O O O O O Si O Si Si Si O Si Si O O O Si O O O O O O O Hf O O Hf O O O Hf Hf O Hf O Hf Hf Hf Hf O Hf O O Hf O O O Hf Hf Hf O O O O O O O O O O O O Hf Hf O Hf Hf O O O Hf O O Hf O O O O O Hf O O O O O O Hf O O Hf O O O O Hf O Y O O Y O O Y La Y La O Y O Y O O O O O", "tags": "00000010100110011001011100111000000101111111001101010010101110101011111111121122221111221121212211222221111222121122121111112121212212212211222211111111111111111111", "positions_angstrom": [[5.554, 1.892, 6.127], [6.562, 4.452, 5.619], [10.26, 9.547, 7.564], [0.335, 1.472, 8.683], [4.855, 10.169, 7.491], [3.696, 0.195, 5.151], [9.568, 4.654, 11.679], [0.95, 10.071, 5.237], [1.439, 9.113, 12.85], [6.982, 8.707, 7.592], [5.445, 3.518, 6.421], [3.123, 2.97, 13.93], [4.659, 0.9, 11.385], [2.313, 3.588, 6.055], [0.058, 5.784, 7.83], [3.526, 7.117, 9.498], [1.374, 4.75, 10.028], [0.138, 5.9, 6.215], [1.889, 1.726, 8.287], [2.837, 4.53, 13.919], [4.656, 7.613, 8.396], [2.047, 7.018, 8.8], [1.093, 9.104, 14.496], [8.037, 3.8, 9.562], [2.177, 0.62, 5.611], [10.296, 10.442, 8.893], [7.077, 4.261, 11.966], [4.043, 5.442, 14.592], [5.095, 1.837, 16.261], [8.821, 9.131, 5.534], [3.919, 3.954, 5.963], [5.776, 3.847, 8.011], [0.394, 7.495, 5.865], [2.238, 0.575, 7.219], [6.264, 9.827, 5.351], [5.652, 10.087, 11.397], [7.304, 8.705, 5.979], [3.243, 1.579, 11.003], [0.791, 6.086, 9.248], [9.945, 6.888, 13.215], [8.851, 0.142, 9.636], [6.354, 5.725, 9.956], [3.396, 8.022, 10.805], [2.757, 4.663, 10.885], [7.601, 5.665, 6.061], [6.919, 4.729, 8.815], [8.622, 0.573, 11.189], [5.229, 9.11, 12.572], [7.612, 5.646, 7.683], [5.54, 6.325, 12.545], [9.173, 5.46, 5.614], [1.97, 0.896, 11.79], [2.057, 3.175, 7.602], [10.387, 9.056, 6.022], [0.77, 9.767, 10.073], [5.102, 0.3, 6.007], [6.638, 5.8, 11.556], [5.566, 8.991, 8.357], [3.797, 5.578, 10.054], [0.925, 10.149, 11.657], [8.37, 3.683, 11.157], [7.103, 7.134, 5.524], [2.595, 5.278, 12.424], [1.957, 2.213, 5.188], [9.552, 6.3, 11.773], [1.336, 4.87, 5.705], [5.782, 9.5, 9.88], [7.961, 6.804, 11.716], [3.295, 3.182, 11.172], [10.327, 6.777, 10.397], [2.948, 1.415, 9.435], [8.717, 2.154, 11.462], [4.873, 2.894, 18.392], [4.846, 4.362, 19.897], [1.264, 6.991, 20.22], [1.36, 7.212, 22.317], [8.419, 6.927, 20.09], [8.357, 4.467, 19.572], [8.36, 5.846, 23.793], [10.11, 4.547, 23.422], [4.862, 1.963, 22.32], [4.862, 5.844, 23.789], [10.106, 5.597, 19.616], [8.376, 1.625, 20.273], [1.367, 2.99, 18.395], [6.635, 0.543, 16.337], [6.608, 9.796, 23.419], [6.613, 4.55, 23.42], [1.308, 9.731, 20.056], [6.69, 0.34, 19.744], [6.609, 8.323, 22.027], [1.396, 4.444, 19.898], [1.359, 1.961, 22.321], [6.444, 9.591, 17.755], [1.359, 8.652, 23.842], [8.358, 0.594, 23.796], [4.81, 8.178, 18.355], [10.032, 0.42, 19.776], [10.108, 9.798, 23.42], [3.111, 3.073, 22.036], [10.11, 3.073, 22.034], [8.357, 8.653, 23.839], [4.864, 3.403, 23.846], [4.929, 9.699, 19.84], [10.418, 9.669, 17.805], [2.922, 6.928, 18.337], [1.588, 4.899, 14.902], [4.857, 0.594, 23.792], [10.11, 8.323, 22.03], [3.11, 8.324, 22.03], [4.831, 1.714, 20.129], [8.36, 7.211, 22.315], [3.142, 5.482, 19.761], [10.134, 1.709, 18.231], [4.859, 7.212, 22.315], [3.111, 4.547, 23.422], [1.388, 1.754, 20.125], [1.361, 5.842, 23.79], [6.569, 6.9, 18.169], [6.63, 5.535, 19.666], [9.842, 10.424, 12.097], [1.128, 2.232, 16.371], [1.358, 8.321, 18.674], [3.113, 1.688, 18.147], [8.361, 3.404, 23.846], [8.391, 9.697, 19.62], [10.107, 5.794, 21.834], [8.522, 1.269, 16.208], [8.36, 1.961, 22.322], [10.396, 4.371, 17.866], [1.359, 3.401, 23.849], [3.102, 0.545, 21.835], [6.844, 9.916, 14.813], [3.11, 5.796, 21.836], [10.106, 0.545, 21.837], [3.147, 0.325, 19.709], [4.86, 8.652, 23.843], [6.607, 0.546, 21.836], [10.409, 0.621, 16.381], [4.826, 6.941, 20.094], [1.357, 0.593, 23.794], [6.612, 5.796, 21.832], [6.613, 3.074, 22.033], [3.108, 9.799, 23.42], [7.234, 10.493, 11.774], [8.363, 8.154, 18.081], [10.024, 9.451, 14.862], [6.271, 4.311, 17.826], [3.046, 1.652, 15.573], [1.725, 7.755, 15.113], [3.141, 4.25, 17.863], [2.87, 6.213, 16.27], [6.324, 5.76, 15.882], [8.392, 3.21, 17.734], [9.998, 5.773, 15.545], [8.272, 4.46, 15.908], [3.814, 7.536, 12.799], [1.728, 10.425, 15.231], [8.178, 8.609, 13.865], [3.046, 9.406, 18.159], [4.666, 7.419, 16.444], [8.112, 7.326, 15.648], [10.316, 6.992, 18.011], [6.656, 1.712, 18.263]]}, "structure_after_r2SCAN": {"cell_angstrom": [10.5, 10.5, 29.0], "elements": "O O O O O O O O O O Si O O Si O Si O Si Si Si O O Si O Si Si O O O O O O O O O Si Si Si Si O O O O Si Si Si Si O O O O O O Si O Si Si Si O Si Si O O O Si O O O O O O O Hf O O Hf O O O Hf Hf O Hf O Hf Hf Hf Hf O Hf O O Hf O O O Hf Hf Hf O O O O O O O O O O O O Hf Hf O Hf Hf O O O Hf O O Hf O O O O O Hf O O O O O O Hf O O Hf O O O O Hf O Y O O Y O O Y La Y La O Y O Y O O O O O", "tags": "00000010100110011001011100111000000101111111001101010010101110101011111111121122221111221121212211222221111222121122121111112121212212212211222211111111111111111111", "positions_angstrom": [[5.554, 1.892, 6.127], [6.562, 4.452, 5.619], [10.26, 9.547, 7.564], [0.335, 1.472, 8.683], [4.855, 10.169, 7.491], [3.696, 0.195, 5.151], [9.605, 4.685, 11.587], [0.95, 10.071, 5.237], [1.464, 9.076, 12.696], [6.982, 8.707, 7.592], [5.445, 3.518, 6.421], [3.112, 2.924, 13.627], [4.746, 0.996, 11.302], [2.313, 3.588, 6.055], [0.058, 5.784, 7.83], [3.524, 7.112, 9.448], [1.385, 4.777, 9.946], [0.138, 5.9, 6.215], [1.889, 1.726, 8.287], [2.87, 4.484, 13.692], [4.656, 7.613, 8.396], [2.055, 7.073, 8.734], [1.071, 9.091, 14.318], [8.011, 3.785, 9.564], [2.177, 0.62, 5.611], [10.296, 10.442, 8.893], [7.123, 4.349, 11.99], [4.096, 5.34, 14.378], [5.135, 1.978, 15.859], [8.821, 9.131, 5.534], [3.919, 3.954, 5.963], [5.776, 3.847, 8.011], [0.394, 7.495, 5.865], [2.238, 0.575, 7.219], [6.264, 9.827, 5.351], [5.66, 10.132, 11.361], [7.304, 8.705, 5.979], [3.293, 1.601, 10.945], [0.826, 6.126, 9.195], [10.043, 6.949, 13.059], [8.848, 0.166, 9.612], [6.358, 5.736, 9.956], [3.409, 7.94, 10.797], [2.802, 4.674, 10.727], [7.601, 5.665, 6.061], [6.919, 4.729, 8.815], [8.636, 0.606, 11.159], [5.122, 9.217, 12.532], [7.612, 5.646, 7.683], [5.692, 6.482, 12.588], [9.173, 5.46, 5.614], [2.032, 0.904, 11.742], [2.057, 3.175, 7.602], [10.387, 9.056, 6.022], [0.799, 9.758, 10.017], [5.102, 0.3, 6.007], [6.696, 5.877, 11.536], [5.566, 8.991, 8.357], [3.825, 5.546, 9.852], [0.972, 10.174, 11.578], [8.373, 3.714, 11.153], [7.103, 7.134, 5.524], [2.686, 5.311, 12.243], [1.957, 2.213, 5.188], [9.612, 6.332, 11.657], [1.336, 4.87, 5.705], [5.786, 9.502, 9.869], [8.032, 6.861, 11.606], [3.341, 3.202, 10.997], [10.359, 6.838, 10.302], [2.963, 1.357, 9.398], [8.664, 2.179, 11.486], [4.904, 3.0, 17.996], [4.871, 4.46, 19.509], [1.267, 7.104, 19.786], [1.379, 7.32, 21.881], [8.432, 7.039, 19.652], [8.378, 4.586, 19.17], [8.379, 5.955, 23.357], [10.129, 4.655, 22.986], [4.882, 2.071, 21.884], [4.882, 5.952, 23.353], [10.124, 5.709, 19.206], [8.395, 1.725, 19.829], [1.383, 3.084, 17.996], [6.663, 0.682, 15.952], [6.627, 9.904, 22.983], [6.632, 4.659, 22.984], [1.334, 9.827, 19.632], [6.7, 0.422, 19.323], [6.628, 8.431, 21.591], [1.413, 4.548, 19.487], [1.378, 2.069, 21.885], [6.451, 9.71, 17.356], [1.378, 8.76, 23.406], [8.377, 0.702, 23.36], [4.833, 8.282, 17.926], [10.03, 0.495, 19.355], [10.127, 9.906, 22.984], [3.13, 3.181, 21.599], [10.129, 3.181, 21.598], [8.376, 8.761, 23.403], [4.883, 3.512, 23.41], [4.93, 9.792, 19.419], [10.402, 9.777, 17.438], [2.968, 7.053, 17.973], [1.622, 4.904, 14.636], [4.876, 0.702, 23.356], [10.129, 8.431, 21.594], [3.129, 8.432, 21.594], [4.842, 1.813, 19.705], [8.379, 7.319, 21.878], [3.171, 5.577, 19.366], [10.155, 1.81, 17.832], [4.878, 7.32, 21.879], [3.13, 4.655, 22.986], [1.422, 1.853, 19.695], [1.38, 5.951, 23.354], [6.559, 7.009, 17.742], [6.644, 5.653, 19.246], [9.899, 10.494, 12.024], [1.16, 2.307, 15.976], [1.375, 8.434, 18.24], [3.145, 1.792, 17.711], [8.38, 3.512, 23.41], [8.39, 9.788, 19.202], [10.126, 5.903, 21.398], [8.54, 1.4, 15.809], [8.379, 2.069, 21.885], [10.412, 4.46, 17.462], [1.378, 3.509, 23.413], [3.122, 0.654, 21.399], [6.9, 9.984, 14.501], [3.129, 5.904, 21.399], [10.125, 0.653, 21.4], [3.161, 0.421, 19.28], [4.879, 8.76, 23.407], [6.626, 0.654, 21.399], [10.405, 0.734, 16.015], [4.863, 7.044, 19.678], [1.376, 0.701, 23.358], [6.631, 5.904, 21.396], [6.632, 3.182, 21.596], [3.128, 9.907, 22.984], [7.272, 10.446, 11.721], [8.366, 8.25, 17.637], [10.01, 9.47, 14.629], [6.296, 4.414, 17.44], [3.082, 1.607, 15.282], [1.688, 7.758, 14.964], [3.167, 4.358, 17.496], [2.904, 6.194, 16.0], [6.349, 5.811, 15.454], [8.397, 3.296, 17.368], [10.035, 5.819, 15.287], [8.277, 4.508, 15.527], [3.829, 7.564, 12.804], [1.721, 10.424, 14.986], [8.201, 8.645, 13.588], [3.06, 9.528, 17.713], [4.64, 7.516, 15.995], [8.125, 7.377, 15.338], [10.334, 7.085, 17.588], [6.673, 1.815, 17.863]]}, "run_times": ["melt and quench of 2 cells with the learned potential PET-MAD, 64 runs (164 atoms): 2,254 to 5,238 s each on 4 vCPUs (AMD EPYC, Intel Xeon).", "r²SCAN relaxation, 128 runs (164 atoms): 128 to 759 s each on 16 vCPUs (AMD EPYC, Intel Xeon).", "HSE06 single point, 4 runs (164 atoms): 476 to 512 s each on 16 vCPUs (AMD EPYC)."]}